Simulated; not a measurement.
{"material": "amorphous Ge₀.₉Ta₀.₁O₁.₇₆N₀.₂ on GaN", "family": "amorphous insulators on GaN and silicon carbide", "design": {"channel": "GaN", "host": "Ge", "guest": "Ta", "share": 0.1, "nitrogen": 0.1}, "what": "one periodic stack of amorphous Ge₀.₉Ta₀.₁O₁.₇₆N₀.₂ and GaN(0001), with two interfaces", "formula": "Ga120Ta4Ge36H18N128O79", "method": "Quenched from the melt with the learned potential PET-MAD, and partly relaxed in r²SCAN with the channel's inner planes held. The barriers use this stack's line-up, HSE06 edges for the channel, and dielectric-dependent PBE0 edges for the vibrating glass. The channel is two mirrored halves, whose backs are capped with hydrogen and face each other across a gap.", "check_against_measurements": {"summary": "Barriers for holes were compared with 18 photoemission values from three groups, mostly of simple oxides on GaN. A change of insulator within one group's values was 0.63 eV off, against 1.03 eV for predicting no change, but among the metal oxides alone it was hardly better than predicting no change. Barriers for electrons failed the same check (1.6 eV off, no better than no change), and oxynitrides, the interface's own dipole and the other properties are unchecked.", "properties": {"barrier for holes": {"bar": "missed, with an error in a change of 0.63 eV, where 0.5 was allowed and predicting no change gives 1.03", "least_change_taken_as_resolved": "0.65 eV"}}, "failed": {"barrier for electrons": "an error in a change of 1.63 eV, against a bar of 0.50 and 1.60 for predicting no change"}}, "caveats": ["By our own rule, a cell is partly crystallised if its cations' strongest Bragg peak is over half a perfect crystal's. Glassy ones have 0.15 to 0.4 of it, and some lie between.", "The hybrid's gaps of these glasses can miss those of real films by about 2 eV either way. Silica's is 9.9 eV against a measured 8.9 (Afanas'ev and Stesmans, 2000), and MgO's barriers on GaN are 2.3 eV for holes and 0.1 for electrons, against a measured 1.2 and 2.8 (Supardan and colleagues, 2019)."], "caution": "Some of these results are doubtful; see the notes after them.", "quench_ps": 13.8, "partly_crystallised": false, "strongest_bragg_peak_of_the_cations": 0.241, "barriers_ev": {"electrons": 1.429, "holes": 1.176}, "r2scan_gap_at_one_k_point_ev": 1.876, "largest_force_left_ev_angstrom": 0.044, "structure_from_learned_potential": {"lattice_angstrom": [[9.567, 5.524, 0.0], [-9.567, 5.524, 0.0], [0.0, 0.0, 48.446]], "sites_fractional": [["Ga", 0.9997, 0.4953, 0.5784], ["Ga", 0.1616, 0.8304, 0.5784], ["Ga", 0.0029, 0.0127, 0.581], ["Ga", 0.1759, 0.3381, 0.5798], ["Ga", 0.3369, 0.6683, 0.5772], ["Ga", 0.3331, 0.1596, 0.5825], ["Ga", 0.4986, 0.5057, 0.5834], ["Ga", 0.6712, 0.8398, 0.5741], ["Ga", 0.4947, 0.996, 0.5764], ["Ga", 0.6663, 0.3356, 0.5731], ["Ga", 0.8329, 0.6723, 0.5808], ["Ga", 0.8287, 0.1632, 0.5815], ["N", 0.1644, 0.6631, 0.5657], ["N", 0.3284, 0.9964, 0.5654], ["N", 0.1753, 0.1706, 0.5667], ["N", 0.3393, 0.5031, 0.5646], ["N", 0.5014, 0.8362, 0.5631], ["N", 0.4977, 0.3356, 0.5688], ["N", 0.6669, 0.6661, 0.5661], ["N", 0.8386, 0.008, 0.5647], ["N", 0.666, 0.168, 0.5657], ["N", 0.8347, 0.5029, 0.566], ["N", 0.9975, 0.8403, 0.5668], ["N", 0.9998, 0.3286, 0.5676], ["Ga", 0.1669, 0.6665, 0.5255], ["Ga", 0.332, 0.9999, 0.5255], ["Ga", 0.1679, 0.1669, 0.5265], ["Ga", 0.3346, 0.5003, 0.5254], ["Ga", 0.4995, 0.8331, 0.5241], ["Ga", 0.4968, 0.3338, 0.5263], ["Ga", 0.6662, 0.665, 0.5259], ["Ga", 0.8356, 0.002, 0.5251], ["Ga", 0.6674, 0.1656, 0.5249], ["Ga", 0.8351, 0.5023, 0.5251], ["Ga", 0.9992, 0.835, 0.5263], ["Ga", 0.0004, 0.332, 0.5264], ["N", 0.0, 0.5, 0.5123], ["N", 0.1667, 0.8333, 0.5123], ["N", 0.0, 0.0, 0.5123], ["N", 0.1667, 0.3333, 0.5123], ["N", 0.3333, 0.6667, 0.5123], ["N", 0.3333, 0.1667, 0.5123], ["N", 0.5, 0.5, 0.5123], ["N", 0.6667, 0.8333, 0.5123], ["N", 0.5, 0.0, 0.5123], ["N", 0.6667, 0.3333, 0.5123], ["N", 0.8333, 0.6667, 0.5123], ["N", 0.8333, 0.1667, 0.5123], ["Ga", 0.0, 0.5, 0.4719], ["Ga", 0.1667, 0.8333, 0.4719], ["Ga", 0.0, 0.0, 0.4719], ["Ga", 0.1667, 0.3333, 0.4719], ["Ga", 0.3333, 0.6667, 0.4719], ["Ga", 0.3333, 0.1667, 0.4719], ["Ga", 0.5, 0.5, 0.4719], ["Ga", 0.6667, 0.8333, 0.4719], ["Ga", 0.5, 0.0, 0.4719], ["Ga", 0.6667, 0.3333, 0.4719], ["Ga", 0.8333, 0.6667, 0.4719], ["Ga", 0.8333, 0.1667, 0.4719], ["N", 0.1667, 0.6667, 0.4587], ["N", 0.3333, 1.0, 0.4587], ["N", 0.1667, 0.1667, 0.4587], ["N", 0.3333, 0.5, 0.4587], ["N", 0.5, 0.8333, 0.4587], ["N", 0.5, 0.3333, 0.4587], ["N", 0.6667, 0.6667, 0.4587], ["N", 0.8333, 1.0, 0.4587], ["N", 0.6667, 0.1667, 0.4587], ["N", 0.8333, 0.5, 0.4587], ["N", 0.0, 0.8333, 0.4587], ["N", 1.0, 0.3333, 0.4587], ["Ga", 0.1667, 0.6667, 0.4183], ["Ga", 0.3333, 1.0, 0.4183], ["Ga", 0.1667, 0.1667, 0.4183], ["Ga", 0.3333, 0.5, 0.4183], ["Ga", 0.5, 0.8333, 0.4183], ["Ga", 0.5, 0.3333, 0.4183], ["Ga", 0.6667, 0.6667, 0.4183], ["Ga", 0.8333, 1.0, 0.4183], ["Ga", 0.6667, 0.1667, 0.4183], ["Ga", 0.8333, 0.5, 0.4183], ["Ga", 0.0, 0.8333, 0.4183], ["Ga", 1.0, 0.3333, 0.4183], ["N", 0.0, 0.5, 0.4051], ["N", 0.1667, 0.8333, 0.4051], ["N", 0.0, 0.0, 0.4051], ["N", 0.1667, 0.3333, 0.4051], ["N", 0.3333, 0.6667, 0.4051], ["N", 0.3333, 0.1667, 0.4051], ["N", 0.5, 0.5, 0.4051], ["N", 0.6667, 0.8333, 0.4051], ["N", 0.5, 0.0, 0.4051], ["N", 0.6667, 0.3333, 0.4051], ["N", 0.8333, 0.6667, 0.4051], ["N", 0.8333, 0.1667, 0.4051], ["Ga", 0.0, 0.5, 0.3647], ["Ga", 0.1667, 0.8333, 0.3647], ["Ga", 0.0, 0.0, 0.3647], ["Ga", 0.1667, 0.3333, 0.3647], ["Ga", 0.3333, 0.6667, 0.3647], ["Ga", 0.3333, 0.1667, 0.3647], ["Ga", 0.5, 0.5, 0.3647], ["Ga", 0.6667, 0.8333, 0.3647], ["Ga", 0.5, 0.0, 0.3647], ["Ga", 0.6667, 0.3333, 0.3647], ["Ga", 0.8333, 0.6667, 0.3647], ["Ga", 0.8333, 0.1667, 0.3647], ["N", 0.1667, 0.6667, 0.3515], ["N", 0.3333, 1.0, 0.3515], ["N", 0.1667, 0.1667, 0.3515], ["N", 0.3333, 0.5, 0.3515], ["N", 0.5, 0.8333, 0.3515], ["N", 0.5, 0.3333, 0.3515], ["N", 0.6667, 0.6667, 0.3515], ["N", 0.8333, 1.0, 0.3515], ["N", 0.6667, 0.1667, 0.3515], ["N", 0.8333, 0.5, 0.3515], ["N", 0.0, 0.8333, 0.3515], ["N", 1.0, 0.3333, 0.3515], ["H", 0.3333, 1.0, 0.3304], ["H", 0.1667, 0.1667, 0.3304], ["H", 0.3333, 0.5, 0.3304], ["H", 0.5, 0.8333, 0.3304], ["H", 0.6667, 0.6667, 0.3304], ["H", 0.6667, 0.1667, 0.3304], ["H", 0.8333, 0.5, 0.3304], ["H", 0.0, 0.8333, 0.3304], ["H", 1.0, 0.3333, 0.3304], ["Ga", 0.0136, 0.5048, 0.9993], ["Ga", 0.1685, 0.8343, 0.0002], ["Ga", 0.0018, 0.0012, 0.001], ["Ga", 0.1737, 0.3358, 0.9983], ["Ga", 0.337, 0.6768, 0.9995], ["Ga", 0.3312, 0.1661, 0.0001], ["Ga", 0.5037, 0.5077, 0.0009], ["Ga", 0.6707, 0.8361, 0.0012], ["Ga", 0.507, 0.0095, 0.0027], ["Ga", 0.6678, 0.3376, 0.0015], ["Ga", 0.8345, 0.6668, 0.0006], ["Ga", 0.8369, 0.1715, 0.9997], ["N", 0.1729, 0.6735, 0.0142], ["N", 0.3351, 0.001, 0.0131], ["N", 0.1669, 0.1685, 0.0138], ["N", 0.3367, 0.5091, 0.0121], ["N", 0.5037, 0.8391, 0.0139], ["N", 0.4984, 0.336, 0.0133], ["N", 0.6717, 0.6707, 0.0143], ["N", 0.8359, 0.0048, 0.0132], ["N", 0.6728, 0.175, 0.0143], ["N", 0.8413, 0.5017, 0.0122], ["N", 0.0023, 0.8335, 0.0138], ["N", 0.0067, 0.3354, 0.0123], ["Ga", 0.1677, 0.6677, 0.0538], ["Ga", 0.3328, 0.9998, 0.0536], ["Ga", 0.1666, 0.1672, 0.0536], ["Ga", 0.3333, 0.5012, 0.0529], ["Ga", 0.5, 0.8332, 0.0538], ["Ga", 0.4993, 0.3334, 0.0536], ["Ga", 0.6676, 0.6673, 0.0541], ["Ga", 0.8339, 0.0009, 0.0535], ["Ga", 0.6682, 0.168, 0.0542], ["Ga", 0.8353, 0.5006, 0.0532], ["Ga", 0.0004, 0.8333, 0.0537], ["Ga", 0.0014, 0.3336, 0.0529], ["N", 0.0, 0.5, 0.0668], ["N", 0.1667, 0.8333, 0.0668], ["N", 0.0, 0.0, 0.0668], ["N", 0.1667, 0.3333, 0.0668], ["N", 0.3333, 0.6667, 0.0668], ["N", 0.3333, 0.1667, 0.0668], ["N", 0.5, 0.5, 0.0668], ["N", 0.6667, 0.8333, 0.0668], ["N", 0.5, 0.0, 0.0668], ["N", 0.6667, 0.3333, 0.0668], ["N", 0.8333, 0.6667, 0.0668], ["N", 0.8333, 0.1667, 0.0668], ["Ga", 0.0, 0.5, 0.1072], ["Ga", 0.1667, 0.8333, 0.1072], ["Ga", 0.0, 0.0, 0.1072], ["Ga", 0.1667, 0.3333, 0.1072], ["Ga", 0.3333, 0.6667, 0.1072], ["Ga", 0.3333, 0.1667, 0.1072], ["Ga", 0.5, 0.5, 0.1072], ["Ga", 0.6667, 0.8333, 0.1072], ["Ga", 0.5, 0.0, 0.1072], ["Ga", 0.6667, 0.3333, 0.1072], ["Ga", 0.8333, 0.6667, 0.1072], ["Ga", 0.8333, 0.1667, 0.1072], ["N", 0.1667, 0.6667, 0.1204], ["N", 0.3333, 1.0, 0.1204], ["N", 0.1667, 0.1667, 0.1204], ["N", 0.3333, 0.5, 0.1204], ["N", 0.5, 0.8333, 0.1204], ["N", 0.5, 0.3333, 0.1204], ["N", 0.6667, 0.6667, 0.1204], ["N", 0.8333, 1.0, 0.1204], ["N", 0.6667, 0.1667, 0.1204], ["N", 0.8333, 0.5, 0.1204], ["N", 0.0, 0.8333, 0.1204], ["N", 1.0, 0.3333, 0.1204], ["Ga", 0.1667, 0.6667, 0.1608], ["Ga", 0.3333, 1.0, 0.1608], ["Ga", 0.1667, 0.1667, 0.1608], ["Ga", 0.3333, 0.5, 0.1608], ["Ga", 0.5, 0.8333, 0.1608], ["Ga", 0.5, 0.3333, 0.1608], ["Ga", 0.6667, 0.6667, 0.1608], ["Ga", 0.8333, 1.0, 0.1608], ["Ga", 0.6667, 0.1667, 0.1608], ["Ga", 0.8333, 0.5, 0.1608], ["Ga", 0.0, 0.8333, 0.1608], ["Ga", 1.0, 0.3333, 0.1608], ["N", 0.0, 0.5, 0.174], ["N", 0.1667, 0.8333, 0.174], ["N", 0.0, 0.0, 0.174], ["N", 0.1667, 0.3333, 0.174], ["N", 0.3333, 0.6667, 0.174], ["N", 0.3333, 0.1667, 0.174], ["N", 0.5, 0.5, 0.174], ["N", 0.6667, 0.8333, 0.174], ["N", 0.5, 0.0, 0.174], ["N", 0.6667, 0.3333, 0.174], ["N", 0.8333, 0.6667, 0.174], ["N", 0.8333, 0.1667, 0.174], ["Ga", 0.0, 0.5, 0.2144], ["Ga", 0.1667, 0.8333, 0.2144], ["Ga", 0.0, 0.0, 0.2144], ["Ga", 0.1667, 0.3333, 0.2144], ["Ga", 0.3333, 0.6667, 0.2144], ["Ga", 0.3333, 0.1667, 0.2144], ["Ga", 0.5, 0.5, 0.2144], ["Ga", 0.6667, 0.8333, 0.2144], ["Ga", 0.5, 0.0, 0.2144], ["Ga", 0.6667, 0.3333, 0.2144], ["Ga", 0.8333, 0.6667, 0.2144], ["Ga", 0.8333, 0.1667, 0.2144], ["N", 0.1667, 0.6667, 0.2276], ["N", 0.3333, 1.0, 0.2276], ["N", 0.1667, 0.1667, 0.2276], ["N", 0.3333, 0.5, 0.2276], ["N", 0.5, 0.8333, 0.2276], ["N", 0.5, 0.3333, 0.2276], ["N", 0.6667, 0.6667, 0.2276], ["N", 0.8333, 1.0, 0.2276], ["N", 0.6667, 0.1667, 0.2276], ["N", 0.8333, 0.5, 0.2276], ["N", 0.0, 0.8333, 0.2276], ["N", 1.0, 0.3333, 0.2276], ["H", 0.3333, 1.0, 0.2487], ["H", 0.1667, 0.1667, 0.2487], ["H", 0.3333, 0.5, 0.2487], ["H", 0.5, 0.8333, 0.2487], ["H", 0.6667, 0.6667, 0.2487], ["H", 0.6667, 0.1667, 0.2487], ["H", 0.8333, 0.5, 0.2487], ["H", 0.0, 0.8333, 0.2487], ["H", 1.0, 0.3333, 0.2487], ["Ge", 0.5309, 0.7162, 0.6282], ["O", 0.3791, 0.131, 0.6747], ["Ta", 0.6016, 0.4457, 0.94], ["O", 0.6576, 0.2298, 0.8453], ["O", 0.6137, 0.3839, 0.656], ["O", 0.5451, 0.0315, 0.9644], ["O", 0.1326, 0.7991, 0.9611], ["O", 0.6136, 0.9825, 0.9203], ["O", 0.3639, 0.5031, 0.8685], ["O", 0.105, 0.5393, 0.9653], ["O", 0.4484, 0.181, 0.8043], ["O", 0.1007, 0.0457, 0.6808], ["Ge", 0.2901, 0.8631, 0.8731], ["O", 0.096, 0.7364, 0.7983], ["O", 0.6058, 0.2484, 0.7111], ["Ge", 0.0223, 0.0062, 0.902], ["Ge", 0.5211, 0.473, 0.655], ["Ge", 0.3731, 0.2976, 0.7992], ["O", 0.0032, 0.5991, 0.6632], ["Ge", 0.8385, 0.4398, 0.9042], ["O", 0.4928, 0.9914, 0.6142], ["O", 0.345, 0.3803, 0.6658], ["O", 0.7414, 0.6368, 0.7803], ["O", 0.4811, 0.4096, 0.8273], ["O", 0.4005, 0.8123, 0.7046], ["Ge", 0.5341, 0.8709, 0.9491], ["O", 0.975, 0.4938, 0.6172], ["Ge", 0.9719, 0.8374, 0.8524], ["O", 0.2768, 0.6001, 0.9139], ["O", 0.8404, 0.6664, 0.9621], ["O", 0.896, 0.3663, 0.7299], ["N", 0.8003, 0.1487, 0.6209], ["Ge", 0.0606, 0.6369, 0.8275], ["Ge", 0.5257, 0.8375, 0.8369], ["O", 0.8377, 0.1954, 0.9619], ["O", 0.0352, 0.4348, 0.7806], ["Ge", 0.2086, 0.0461, 0.7595], ["N", 0.5399, 0.5589, 0.622], ["O", 0.3027, 0.1301, 0.9632], ["O", 0.16, 0.558, 0.8317], ["Ge", 0.3768, 0.7764, 0.6691], ["O", 0.8471, 0.6618, 0.6186], ["O", 0.2065, 0.8871, 0.7108], ["O", 0.3537, 0.1363, 0.6194], ["Ge", 0.397, 0.6504, 0.8868], ["O", 0.0078, 0.8511, 0.9154], ["N", 0.6745, 0.0867, 0.7495], ["Ge", 0.0057, 0.5055, 0.7512], ["O", 0.935, 0.8253, 0.818], ["O", 0.4271, 0.3303, 0.9248], ["O", 0.6883, 0.3581, 0.764], ["Ge", 0.4999, 0.1061, 0.8289], ["O", 0.6473, 0.3418, 0.9633], ["Ge", 0.1008, 0.4011, 0.8106], ["O", 0.0731, 0.0005, 0.8676], ["O", 0.5465, 0.5381, 0.9637], ["Ge", 0.2422, 0.0506, 0.6983], ["O", 0.1404, 0.8049, 0.6157], ["Ge", 0.2622, 0.2337, 0.9427], ["Ta", 0.2953, 0.8134, 0.7349], ["Ge", 0.5763, 0.9573, 0.7777], ["O", 0.097, 0.764, 0.8558], ["O", 0.6562, 0.5477, 0.7265], ["O", 0.8562, 0.0286, 0.666], ["O", 0.6462, 0.8132, 0.7215], ["Ge", 0.7167, 0.2611, 0.7386], ["O", 0.7255, 0.2678, 0.916], ["Ge", 0.6971, 0.142, 0.9402], ["O", 0.2216, 0.3399, 0.962], ["O", 0.0248, 0.9108, 0.7609], ["O", 0.6741, 0.8639, 0.6117], ["O", 0.6866, 0.9141, 0.8547], ["Ge", 0.3913, 0.0412, 0.6431], ["O", 0.654, 0.8356, 0.9636], ["Ge", 0.8333, 0.3475, 0.8408], ["O", 0.4998, 0.6826, 0.8221], ["Ta", 0.94, 0.7484, 0.7818], ["O", 0.9378, 0.2837, 0.8272], ["O", 0.9108, 0.0524, 0.7237], ["O", 0.8117, 0.3181, 0.6723], ["O", 0.729, 0.5109, 0.9093], ["O", 0.3716, 0.6866, 0.6137], ["O", 0.2571, 0.1435, 0.7288], ["Ge", 0.6345, 0.2642, 0.6759], ["O", 0.1446, 0.1643, 0.9153], ["Ge", 0.7486, 0.9698, 0.7403], ["O", 0.8803, 0.5133, 0.8255], ["O", 0.2966, 0.9523, 0.7613], ["Ge", 0.6872, 0.6926, 0.7068], ["N", 0.2517, 0.3837, 0.8113], ["O", 0.9395, 0.6178, 0.7558], ["O", 0.9948, 0.9714, 0.9637], ["Ge", 0.9602, 0.4251, 0.6539], ["O", 0.026, 0.083, 0.6167], ["N", 0.3914, 0.7815, 0.8644], ["Ge", 0.3955, 0.5053, 0.8326], ["O", 0.1668, 0.6216, 0.7365], ["O", 0.8125, 0.7507, 0.8703], ["Ge", 0.6369, 0.0013, 0.6341], ["Ge", 0.7259, 0.8403, 0.8826], ["O", 0.9021, 0.4153, 0.8737], ["O", 0.4603, 0.4005, 0.7695], ["Ge", 0.2372, 0.4308, 0.6485], ["Ge", 0.9866, 0.8214, 0.9506], ["O", 0.5718, 0.104, 0.6574], ["O", 0.3622, 0.7494, 0.9605], ["N", 0.05, 0.3255, 0.6551], ["N", 0.531, 0.9697, 0.8136], ["O", 0.593, 0.6204, 0.6768], ["Ta", 0.1737, 0.6634, 0.9352], ["O", 0.8631, 0.799, 0.697], ["O", 0.3732, 0.0254, 0.8565], ["O", 0.2152, 0.1517, 0.7864], ["O", 0.7103, 0.9097, 0.7753], ["O", 0.5707, 0.7235, 0.9009], ["Ge", 0.997, 0.6652, 0.6302], ["Ge", 0.931, 0.9791, 0.6924], ["O", 0.4309, 0.8228, 0.761], ["O", 0.2442, 0.385, 0.6145], ["O", 0.2734, 0.5922, 0.6646], ["O", 0.2984, 0.8707, 0.6569], ["N", 0.553, 0.8401, 0.656], ["Ge", 0.9467, 0.147, 0.6387], ["Ge", 0.6353, 0.4851, 0.7605], ["O", 0.9955, 0.5654, 0.9193], ["O", 0.8519, 0.9798, 0.9025], ["O", 0.2487, 0.8295, 0.9078]]}, "structure_after_r2scan": {"lattice_angstrom": [[9.567, 5.524, 0.0], [-9.567, 5.524, 0.0], [0.0, 0.0, 48.446]], "sites_fractional": [["Ga", 0.9977, 0.4923, 0.5784], ["Ga", 0.1589, 0.8275, 0.5783], ["Ga", 0.9997, 0.0092, 0.5814], ["Ga", 0.1727, 0.3352, 0.5793], ["Ga", 0.3348, 0.6654, 0.5773], ["Ga", 0.3302, 0.1559, 0.5825], ["Ga", 0.496, 0.5015, 0.5833], ["Ga", 0.6681, 0.8362, 0.5749], ["Ga", 0.4919, 0.993, 0.5769], ["Ga", 0.6649, 0.3334, 0.5736], ["Ga", 0.8309, 0.6692, 0.5807], ["Ga", 0.8243, 0.1592, 0.5817], ["N", 0.1626, 0.6606, 0.5657], ["N", 0.3263, 0.9933, 0.5654], ["N", 0.172, 0.1669, 0.5669], ["N", 0.3372, 0.5002, 0.5646], ["N", 0.4994, 0.8338, 0.5633], ["N", 0.4955, 0.3321, 0.5687], ["N", 0.6645, 0.6633, 0.5663], ["N", 0.8352, 0.0043, 0.565], ["N", 0.6629, 0.1651, 0.5659], ["N", 0.8333, 0.5006, 0.5659], ["N", 0.9951, 0.8378, 0.5668], ["N", 0.9963, 0.3252, 0.5675], ["Ga", 0.1668, 0.6663, 0.5256], ["Ga", 0.3319, 0.9995, 0.5255], ["Ga", 0.1674, 0.1662, 0.5266], ["Ga", 0.3345, 0.5001, 0.5255], ["Ga", 0.4995, 0.833, 0.5243], ["Ga", 0.4966, 0.3335, 0.5264], ["Ga", 0.666, 0.665, 0.5261], ["Ga", 0.8351, 0.0014, 0.5254], ["Ga", 0.667, 0.1652, 0.5252], ["Ga", 0.8348, 0.502, 0.5252], ["Ga", 0.9988, 0.8349, 0.5264], ["Ga", 0.9998, 0.3314, 0.5264], ["N", 0.0, 0.5, 0.5123], ["N", 0.1667, 0.8333, 0.5123], ["N", 0.0, 0.0, 0.5123], ["N", 0.1667, 0.3333, 0.5123], ["N", 0.3333, 0.6667, 0.5123], ["N", 0.3333, 0.1667, 0.5123], ["N", 0.5, 0.5, 0.5123], ["N", 0.6667, 0.8333, 0.5123], ["N", 0.5, 0.0, 0.5123], ["N", 0.6667, 0.3333, 0.5123], ["N", 0.8333, 0.6667, 0.5123], ["N", 0.8333, 0.1667, 0.5123], ["Ga", 0.0, 0.5, 0.4719], ["Ga", 0.1667, 0.8333, 0.4719], ["Ga", 0.0, 0.0, 0.4719], ["Ga", 0.1667, 0.3333, 0.4719], ["Ga", 0.3333, 0.6667, 0.4719], ["Ga", 0.3333, 0.1667, 0.4719], ["Ga", 0.5, 0.5, 0.4719], ["Ga", 0.6667, 0.8333, 0.4719], ["Ga", 0.5, 0.0, 0.4719], ["Ga", 0.6667, 0.3333, 0.4719], ["Ga", 0.8333, 0.6667, 0.4719], ["Ga", 0.8333, 0.1667, 0.4719], ["N", 0.1667, 0.6667, 0.4587], ["N", 0.3333, 1.0, 0.4587], ["N", 0.1667, 0.1667, 0.4587], ["N", 0.3333, 0.5, 0.4587], ["N", 0.5, 0.8333, 0.4587], ["N", 0.5, 0.3333, 0.4587], ["N", 0.6667, 0.6667, 0.4587], ["N", 0.8333, 1.0, 0.4587], ["N", 0.6667, 0.1667, 0.4587], ["N", 0.8333, 0.5, 0.4587], ["N", 0.0, 0.8333, 0.4587], ["N", 1.0, 0.3333, 0.4587], ["Ga", 0.1667, 0.6667, 0.4183], ["Ga", 0.3333, 1.0, 0.4183], ["Ga", 0.1667, 0.1667, 0.4183], ["Ga", 0.3333, 0.5, 0.4183], ["Ga", 0.5, 0.8333, 0.4183], ["Ga", 0.5, 0.3333, 0.4183], ["Ga", 0.6667, 0.6667, 0.4183], ["Ga", 0.8333, 1.0, 0.4183], ["Ga", 0.6667, 0.1667, 0.4183], ["Ga", 0.8333, 0.5, 0.4183], ["Ga", 0.0, 0.8333, 0.4183], ["Ga", 1.0, 0.3333, 0.4183], ["N", 0.0, 0.5, 0.4051], ["N", 0.1667, 0.8333, 0.4051], ["N", 0.0, 0.0, 0.4051], ["N", 0.1667, 0.3333, 0.4051], ["N", 0.3333, 0.6667, 0.4051], ["N", 0.3333, 0.1667, 0.4051], ["N", 0.5, 0.5, 0.4051], ["N", 0.6667, 0.8333, 0.4051], ["N", 0.5, 0.0, 0.4051], ["N", 0.6667, 0.3333, 0.4051], ["N", 0.8333, 0.6667, 0.4051], ["N", 0.8333, 0.1667, 0.4051], ["Ga", 0.0, 0.5, 0.3647], ["Ga", 0.1667, 0.8333, 0.3647], ["Ga", 0.0, 0.0, 0.3647], ["Ga", 0.1667, 0.3333, 0.3647], ["Ga", 0.3333, 0.6667, 0.3647], ["Ga", 0.3333, 0.1667, 0.3647], ["Ga", 0.5, 0.5, 0.3647], ["Ga", 0.6667, 0.8333, 0.3647], ["Ga", 0.5, 0.0, 0.3647], ["Ga", 0.6667, 0.3333, 0.3647], ["Ga", 0.8333, 0.6667, 0.3647], ["Ga", 0.8333, 0.1667, 0.3647], ["N", 0.1667, 0.6667, 0.3515], ["N", 0.3333, 1.0, 0.3515], ["N", 0.1667, 0.1667, 0.3515], ["N", 0.3333, 0.5, 0.3515], ["N", 0.5, 0.8333, 0.3515], ["N", 0.5, 0.3333, 0.3515], ["N", 0.6667, 0.6667, 0.3515], ["N", 0.8333, 1.0, 0.3515], ["N", 0.6667, 0.1667, 0.3515], ["N", 0.8333, 0.5, 0.3515], ["N", 0.0, 0.8333, 0.3515], ["N", 1.0, 0.3333, 0.3515], ["H", 0.3333, 1.0, 0.3304], ["H", 0.1667, 0.1667, 0.3304], ["H", 0.3333, 0.5, 0.3304], ["H", 0.5, 0.8333, 0.3304], ["H", 0.6667, 0.6667, 0.3304], ["H", 0.6667, 0.1667, 0.3304], ["H", 0.8333, 0.5, 0.3304], ["H", 0.0, 0.8333, 0.3304], ["H", 1.0, 0.3333, 0.3304], ["Ga", 0.0097, 0.5012, 0.9997], ["Ga", 0.1659, 0.831, 0.9999], ["Ga", 0.0001, 0.9989, 0.0006], ["Ga", 0.1709, 0.3327, 0.9978], ["Ga", 0.3345, 0.6733, 0.9994], ["Ga", 0.3287, 0.1631, 1.0], ["Ga", 0.502, 0.5049, 0.0008], ["Ga", 0.6684, 0.8332, 0.001], ["Ga", 0.5046, 0.0062, 0.0025], ["Ga", 0.665, 0.3346, 0.0012], ["Ga", 0.8322, 0.6643, 0.0006], ["Ga", 0.8346, 0.1686, 0.9993], ["N", 0.1707, 0.6706, 0.0141], ["N", 0.3329, 0.9981, 0.0129], ["N", 0.165, 0.1661, 0.0137], ["N", 0.3343, 0.5055, 0.0118], ["N", 0.5013, 0.8361, 0.0138], ["N", 0.4964, 0.3334, 0.0133], ["N", 0.6696, 0.6682, 0.0143], ["N", 0.8341, 0.0022, 0.013], ["N", 0.6706, 0.1722, 0.0141], ["N", 0.8382, 0.4989, 0.0123], ["N", 0.0007, 0.8312, 0.0137], ["N", 0.0042, 0.3321, 0.0123], ["Ga", 0.1676, 0.6676, 0.0538], ["Ga", 0.3326, 0.9995, 0.0535], ["Ga", 0.1662, 0.167, 0.0535], ["Ga", 0.3328, 0.5006, 0.0529], ["Ga", 0.4998, 0.833, 0.0538], ["Ga", 0.4989, 0.3331, 0.0536], ["Ga", 0.6673, 0.6671, 0.054], ["Ga", 0.8337, 0.0007, 0.0533], ["Ga", 0.668, 0.1678, 0.0541], ["Ga", 0.8347, 0.5001, 0.0532], ["Ga", 0.0003, 0.8331, 0.0537], ["Ga", 0.001, 0.3328, 0.0529], ["N", 0.0, 0.5, 0.0668], ["N", 0.1667, 0.8333, 0.0668], ["N", 0.0, 0.0, 0.0668], ["N", 0.1667, 0.3333, 0.0668], ["N", 0.3333, 0.6667, 0.0668], ["N", 0.3333, 0.1667, 0.0668], ["N", 0.5, 0.5, 0.0668], ["N", 0.6667, 0.8333, 0.0668], ["N", 0.5, 0.0, 0.0668], ["N", 0.6667, 0.3333, 0.0668], ["N", 0.8333, 0.6667, 0.0668], ["N", 0.8333, 0.1667, 0.0668], ["Ga", 0.0, 0.5, 0.1072], ["Ga", 0.1667, 0.8333, 0.1072], ["Ga", 0.0, 0.0, 0.1072], ["Ga", 0.1667, 0.3333, 0.1072], ["Ga", 0.3333, 0.6667, 0.1072], ["Ga", 0.3333, 0.1667, 0.1072], ["Ga", 0.5, 0.5, 0.1072], ["Ga", 0.6667, 0.8333, 0.1072], ["Ga", 0.5, 0.0, 0.1072], ["Ga", 0.6667, 0.3333, 0.1072], ["Ga", 0.8333, 0.6667, 0.1072], ["Ga", 0.8333, 0.1667, 0.1072], ["N", 0.1667, 0.6667, 0.1204], ["N", 0.3333, 1.0, 0.1204], ["N", 0.1667, 0.1667, 0.1204], ["N", 0.3333, 0.5, 0.1204], ["N", 0.5, 0.8333, 0.1204], ["N", 0.5, 0.3333, 0.1204], ["N", 0.6667, 0.6667, 0.1204], ["N", 0.8333, 1.0, 0.1204], ["N", 0.6667, 0.1667, 0.1204], ["N", 0.8333, 0.5, 0.1204], ["N", 0.0, 0.8333, 0.1204], ["N", 1.0, 0.3333, 0.1204], ["Ga", 0.1667, 0.6667, 0.1608], ["Ga", 0.3333, 1.0, 0.1608], ["Ga", 0.1667, 0.1667, 0.1608], ["Ga", 0.3333, 0.5, 0.1608], ["Ga", 0.5, 0.8333, 0.1608], ["Ga", 0.5, 0.3333, 0.1608], ["Ga", 0.6667, 0.6667, 0.1608], ["Ga", 0.8333, 1.0, 0.1608], ["Ga", 0.6667, 0.1667, 0.1608], ["Ga", 0.8333, 0.5, 0.1608], ["Ga", 0.0, 0.8333, 0.1608], ["Ga", 1.0, 0.3333, 0.1608], ["N", 0.0, 0.5, 0.174], ["N", 0.1667, 0.8333, 0.174], ["N", 0.0, 0.0, 0.174], ["N", 0.1667, 0.3333, 0.174], ["N", 0.3333, 0.6667, 0.174], ["N", 0.3333, 0.1667, 0.174], ["N", 0.5, 0.5, 0.174], ["N", 0.6667, 0.8333, 0.174], ["N", 0.5, 0.0, 0.174], ["N", 0.6667, 0.3333, 0.174], ["N", 0.8333, 0.6667, 0.174], ["N", 0.8333, 0.1667, 0.174], ["Ga", 0.0, 0.5, 0.2144], ["Ga", 0.1667, 0.8333, 0.2144], ["Ga", 0.0, 0.0, 0.2144], ["Ga", 0.1667, 0.3333, 0.2144], ["Ga", 0.3333, 0.6667, 0.2144], ["Ga", 0.3333, 0.1667, 0.2144], ["Ga", 0.5, 0.5, 0.2144], ["Ga", 0.6667, 0.8333, 0.2144], ["Ga", 0.5, 0.0, 0.2144], ["Ga", 0.6667, 0.3333, 0.2144], ["Ga", 0.8333, 0.6667, 0.2144], ["Ga", 0.8333, 0.1667, 0.2144], ["N", 0.1667, 0.6667, 0.2276], ["N", 0.3333, 1.0, 0.2276], ["N", 0.1667, 0.1667, 0.2276], ["N", 0.3333, 0.5, 0.2276], ["N", 0.5, 0.8333, 0.2276], ["N", 0.5, 0.3333, 0.2276], ["N", 0.6667, 0.6667, 0.2276], ["N", 0.8333, 1.0, 0.2276], ["N", 0.6667, 0.1667, 0.2276], ["N", 0.8333, 0.5, 0.2276], ["N", 0.0, 0.8333, 0.2276], ["N", 1.0, 0.3333, 0.2276], ["H", 0.3333, 1.0, 0.2487], ["H", 0.1667, 0.1667, 0.2487], ["H", 0.3333, 0.5, 0.2487], ["H", 0.5, 0.8333, 0.2487], ["H", 0.6667, 0.6667, 0.2487], ["H", 0.6667, 0.1667, 0.2487], ["H", 0.8333, 0.5, 0.2487], ["H", 0.0, 0.8333, 0.2487], ["H", 1.0, 0.3333, 0.2487], ["Ge", 0.5237, 0.7055, 0.629], ["O", 0.3469, 0.104, 0.6744], ["Ta", 0.5936, 0.4371, 0.9398], ["O", 0.6354, 0.2145, 0.8429], ["O", 0.5984, 0.3654, 0.6556], ["O", 0.5396, 0.022, 0.9641], ["O", 0.1263, 0.7901, 0.961], ["O", 0.606, 0.971, 0.9199], ["O", 0.3646, 0.4878, 0.8697], ["O", 0.094, 0.5281, 0.9656], ["O", 0.4016, 0.1423, 0.8056], ["O", 0.0655, 0.0149, 0.6797], ["Ge", 0.2732, 0.8415, 0.8738], ["O", 0.0838, 0.7193, 0.7984], ["O", 0.5901, 0.2335, 0.7107], ["Ge", 0.0124, 0.9952, 0.9013], ["Ge", 0.5057, 0.4546, 0.6548], ["Ge", 0.342, 0.2707, 0.7994], ["O", 0.9971, 0.5917, 0.6633], ["Ge", 0.8274, 0.4267, 0.9037], ["O", 0.4856, 0.9824, 0.6146], ["O", 0.329, 0.3562, 0.6646], ["O", 0.7147, 0.608, 0.7808], ["O", 0.4699, 0.3905, 0.8254], ["O", 0.3788, 0.7941, 0.7051], ["Ge", 0.5273, 0.8603, 0.9488], ["O", 0.9708, 0.4878, 0.6172], ["Ge", 0.9547, 0.8153, 0.8532], ["O", 0.2642, 0.5811, 0.9144], ["O", 0.8352, 0.6622, 0.9621], ["O", 0.8664, 0.3269, 0.7329], ["N", 0.7905, 0.1399, 0.6211], ["Ge", 0.0485, 0.6186, 0.8274], ["Ge", 0.5033, 0.8142, 0.837], ["O", 0.8318, 0.1857, 0.9614], ["O", 0.044, 0.4132, 0.7791], ["Ge", 0.1765, 0.0182, 0.7587], ["N", 0.532, 0.5477, 0.6223], ["O", 0.2977, 0.1243, 0.9632], ["O", 0.1415, 0.5335, 0.8323], ["Ge", 0.3648, 0.7611, 0.6695], ["O", 0.841, 0.6533, 0.6185], ["O", 0.1726, 0.8556, 0.7094], ["O", 0.3475, 0.1261, 0.6192], ["Ge", 0.3855, 0.6323, 0.8875], ["O", 0.9977, 0.8408, 0.9152], ["N", 0.6304, 0.0506, 0.7487], ["Ge", 0.9845, 0.4717, 0.752], ["O", 0.9136, 0.7952, 0.819], ["O", 0.419, 0.3221, 0.9246], ["O", 0.6523, 0.3242, 0.7652], ["Ge", 0.4735, 0.0824, 0.8291], ["O", 0.6405, 0.3343, 0.963], ["Ge", 0.0839, 0.3761, 0.8116], ["O", 0.0585, 0.9819, 0.8668], ["O", 0.5398, 0.5306, 0.9635], ["Ge", 0.2074, 0.0198, 0.6971], ["O", 0.1322, 0.8007, 0.6155], ["Ge", 0.2534, 0.2238, 0.9422], ["Ta", 0.2623, 0.7852, 0.734], ["Ge", 0.5354, 0.9236, 0.7775], ["O", 0.0813, 0.7428, 0.8565], ["O", 0.6341, 0.5203, 0.7271], ["O", 0.8332, 0.0159, 0.6659], ["O", 0.6114, 0.7793, 0.723], ["Ge", 0.6845, 0.2303, 0.7398], ["O", 0.7156, 0.2548, 0.9156], ["Ge", 0.6905, 0.1307, 0.9399], ["O", 0.2076, 0.3276, 0.9611], ["O", 0.9956, 0.8743, 0.7612], ["O", 0.6657, 0.8541, 0.6124], ["O", 0.666, 0.8926, 0.8544], ["Ge", 0.3777, 0.0275, 0.6436], ["O", 0.6489, 0.8282, 0.9635], ["Ge", 0.8118, 0.3305, 0.8394], ["O", 0.4754, 0.6595, 0.8216], ["Ta", 0.9137, 0.715, 0.783], ["O", 0.9135, 0.263, 0.8259], ["O", 0.874, 0.0235, 0.724], ["O", 0.8065, 0.3126, 0.6724], ["O", 0.7218, 0.5013, 0.9093], ["O", 0.3668, 0.6783, 0.6137], ["O", 0.2142, 0.1103, 0.7275], ["Ge", 0.6301, 0.2548, 0.676], ["O", 0.1405, 0.1527, 0.914], ["Ge", 0.7122, 0.9388, 0.7409], ["O", 0.8667, 0.4973, 0.8237], ["O", 0.2734, 0.9329, 0.7593], ["Ge", 0.6587, 0.6647, 0.708], ["N", 0.2315, 0.3531, 0.8149], ["O", 0.9116, 0.5757, 0.7595], ["O", 0.9935, 0.9674, 0.9634], ["Ge", 0.9557, 0.4181, 0.6538], ["O", 0.0138, 0.0702, 0.6174], ["N", 0.3714, 0.7574, 0.8649], ["Ge", 0.3852, 0.4834, 0.8334], ["O", 0.1319, 0.593, 0.7338], ["O", 0.7951, 0.734, 0.8712], ["Ge", 0.6275, 0.9907, 0.635], ["Ge", 0.7119, 0.8278, 0.8829], ["O", 0.8811, 0.4008, 0.8722], ["O", 0.4292, 0.3713, 0.7692], ["Ge", 0.2256, 0.4151, 0.6486], ["Ge", 0.9826, 0.8156, 0.9505], ["O", 0.5589, 0.0919, 0.6584], ["O", 0.3554, 0.7386, 0.9601], ["N", 0.0394, 0.313, 0.6553], ["N", 0.5001, 0.9432, 0.814], ["O", 0.5652, 0.5954, 0.6778], ["Ta", 0.1637, 0.6487, 0.9352], ["O", 0.8316, 0.775, 0.6968], ["O", 0.3581, 0.0059, 0.8584], ["O", 0.1839, 0.1294, 0.7845], ["O", 0.6732, 0.8807, 0.7759], ["O", 0.559, 0.7131, 0.9022], ["Ge", 0.9917, 0.6591, 0.6304], ["Ge", 0.8984, 0.955, 0.6925], ["O", 0.3886, 0.7861, 0.7619], ["O", 0.2335, 0.3766, 0.6142], ["O", 0.2625, 0.5769, 0.6644], ["O", 0.2878, 0.8536, 0.6561], ["N", 0.5421, 0.8274, 0.6568], ["Ge", 0.9343, 0.135, 0.6392], ["Ge", 0.6056, 0.4562, 0.7613], ["O", 0.9873, 0.5491, 0.9183], ["O", 0.8426, 0.9715, 0.9015], ["O", 0.2359, 0.8139, 0.9087]]}, "definitions": "The barrier for holes is the channel's valence edge less the insulator's, and that for electrons is the insulator's conduction edge less the channel's. By our own rule, the glass's valence edge passes over one filled level for every 20 anions, which in oxides usually puts it 0.2 to 0.7 eV under the highest, and with nitrogen can put it further. Its conduction edge passes over up to as many empty levels that are spread over fewer than ten atoms.", "notes_on_the_results": {"known_limit": "Against 12 measured cases on GaN and SiC, ten of this method's conduction edges were within about 0.8 eV, as often high as low. MgO's was about 3 eV too low, and that of an oxide of Al and Ti 1.5 eV too high. So a change in the barrier for electrons between insulators was no better than predicting none. "}, "run_times": ["r²SCAN and HSE06 on the channel's crystal (4 atoms): 11 s on 16 vCPUs (Intel Xeon).", "melt, quench and vibrations of the glass with PET-MAD, 6 runs (115 atoms): 1,172 to 1,412 s each on 4 vCPUs (Intel Xeon).", "r²SCAN relaxation of the glass in the DFT code, 6 runs (115 atoms): 197 to 1,191 s each on 16 vCPUs (AMD EPYC, Intel Xeon).", "levels of the glass in the DFT code, once with HSE06 and twice with dielectric-dependent PBE0, 6 runs (115 atoms): 576 to 759 s each on 16 vCPUs (Intel Xeon).", "melt and quench of the insulator on the channel with PET-MAD, 10 runs (295 atoms): 1,053 to 1,930 s each on 16 vCPUs (AMD EPYC, Intel Xeon).", "r²SCAN relaxation of the stack in the DFT code, 10 runs (385 atoms): 405 to 1,532 s each on 16 vCPUs (AMD EPYC, Intel Xeon)."]}